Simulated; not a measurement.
{"material": "amorphous SiO₂/largely crystalline HfO₂ with an oxide layer of 50% Nd and 50% Sc, at 3.6×10¹⁴ cations/cm²", "family": "thinner and thicker dipole layers between amorphous silica and largely crystalline hafnia", "design": {"dopant": "Sc", "codopant": "Nd", "share": 50, "cations": 4}, "added_cations_1e14_per_cm2": {"Nd": 1.81, "Sc": 1.81}, "method": "Learned potentials made this structure. NEP89 quenched the two films, and PET-MAD relaxed them, and then, with every mass set to 25 u, melted the middle of the stack at 5000 K, held it at 3200 K for 4.5 ps, cooled it to 1400 K in 9 ps and then to 100 K, and relaxed it. r²SCAN in our DFT code at 500 eV (PAW, Γ point, dipole correction) then relaxed it for up to 12 steps, towards 0.12 eV/Å. Atoms tagged 0 stayed where the potentials put them, and those tagged 2 moved as one body. The undoped stacks' and crystalline oxides' values were calculated beforehand in our DFT code, with the same PAW files. A threshold shift is the vacuum step of a blank, which is the same stack with a layer of HfO₂, less this stack's. The learned potential is poor for open 4f shells, so it melted La in place of Nd, and only the DFT relaxation tells the two apart. There Nd is trivalent, with its 4f electrons held in the core, so their levels are left out of the gap. The blank's layer has as many cations as this one. What HSE06 adds to the blank is taken from a blank with eight. No cell was tested for whether bonds still join the silica to the hafnia.", "check_against_measurements": "At this dose the method failed its check. With La, Al and Y, mean shifts from the blank were 0.165 V off, where predicting no shift gives 0.166, though the three came out in the measured order. From the stack with no layer, which wasn't the check's zero, they were 0.05 V off. The measured values were interpolated or scaled from other doses, and the other elements and quantities are unchecked at this one. No measured shift was compared for Nd. Measured with Sc alone, in other stacks: −0.05 V for a whole film of its oxide, with fixed charge taken out (Adachi et al., ECS Transactions 11(4), 157, 2007).", "limits": "There is no silicon channel, gate metal or fixed charge, and the layer was put at the interface by hand. The potentials have no explicit long-range electrostatics. PET-MAD's energies favour large dipoles more than r²SCAN's do, so it probably exaggerates differences between layers. The slab's free faces can set its gap. The melt's height is fixed by an assumed volume for each oxide, which the added thickness mostly repeats.", "note": "This is one small glass. Its step scatters from glass to glass by 0.6 to 1.2 V, depending on the layer, so only the mean of many is a prediction. A state's shares are as our DFT code divides it among the atoms, and another division would give other shares.", "caution": "Some of these results are doubtful; see the notes after them.", "zero_of_the_shifts": "The blank only adds HfO₂ to HfO₂, which should shift nothing, yet its vacuum step lies 0.21 ± 0.05 V from that of the stack with no layer, for an unknown cause. So the zero of these shifts is unsure by about that much, and those from the blank were mostly more negative than the measured ones.", "threshold_shift_of_all_cells_V": {"mean": -0.239, "standard_error": 0.07, "cells": 127, "mean_from_the_stack_with_no_layer": -0.028}, "r2SCAN": {"vacuum_step_hafnia_less_silica_eV": -1.406, "slab_gap_eV": 4.376, "highest_filled_state_shares": {"Si": 0.01, "O": 0.94, "Hf": 0.04, "Sc": 0.01, "Nd": 0.01}, "lowest_empty_state_shares": {"Si": 0.0, "O": 0.43, "Hf": 0.55, "Sc": 0.01, "Nd": 0.01}, "threshold_shift_V": -0.418, "largest_force_left_eV_per_angstrom": 0.513, "dopants": {"Nd": {"effective_coordination_number": 5.68, "oxygen_bond_angstrom": 2.424, "share_of_its_oxygens_on_Si": 0.46, "share_of_its_oxygens_on_Hf": 0.69}, "Sc": {"effective_coordination_number": 3.74, "oxygen_bond_angstrom": 1.991, "share_of_its_oxygens_on_Si": 0.5, "share_of_its_oxygens_on_Hf": 0.5}}, "Si_O_Si_bridges": 42, "oxygens_on_one_Si": 12, "O_O_bonds": 0}, "structure_from_the_learned_potentials": {"cell_angstrom": [10.5, 10.5, 28.0], "elements": "Si O Si O O O O O O Si O O Si O O O Si O O O Si O O O Si O O O O O Si O Si Si Si Si Si Si O O O O O Si Si O O O Si O O Si O Si Si O O Si O Si O O O O Si O O O O O Si O O Hf O O O O O O O O Hf Hf O Hf O O Hf O O O O O O O O O Hf Hf Hf Hf Hf Hf Hf O Hf O O O O O Hf Hf Hf Hf O O O Hf O O O Hf O O O Hf O O O O O Hf Hf O O O O Hf O Hf O O O Sc O O O O Sc Nd Nd O", "tags": "0010100110000100011111110000010100001110001101101101011001100100011011102112212211121121212121122212121112211112112122112222112222121221121212211111111111", "positions_angstrom": [[4.132, 8.754, 5.976], [2.688, 8.373, 5.274], [4.077, 0.006, 15.813], [7.721, 10.191, 6.337], [7.663, 8.413, 12.128], [3.812, 10.216, 6.584], [1.936, 1.716, 6.094], [4.77, 1.931, 10.158], [3.499, 7.856, 9.852], [5.612, 3.394, 6.688], [0.353, 2.418, 8.184], [10.269, 0.332, 6.69], [8.254, 7.881, 8.511], [9.542, 2.742, 10.386], [8.756, 3.938, 7.946], [3.432, 5.638, 8.394], [9.342, 2.672, 8.777], [2.31, 2.227, 10.978], [9.704, 6.806, 11.62], [7.118, 2.753, 10.563], [5.735, 5.12, 12.221], [5.271, 4.504, 10.772], [8.367, 0.912, 12.112], [1.42, 6.382, 10.14], [0.407, 1.832, 6.646], [3.043, 1.366, 8.363], [9.001, 9.326, 8.494], [4.945, 4.82, 6.264], [0.233, 7.231, 5.595], [1.346, 6.914, 13.002], [9.237, 6.753, 6.034], [1.335, 8.685, 11.271], [8.638, 3.799, 6.319], [2.546, 6.866, 9.019], [3.883, 5.871, 6.839], [1.753, 7.31, 6.121], [0.804, 7.081, 11.49], [8.393, 2.409, 11.517], [3.097, 10.37, 10.254], [9.83, 2.774, 5.818], [2.514, 5.866, 5.944], [5.71, 3.415, 8.292], [1.404, 0.801, 13.094], [2.504, 1.867, 12.584], [7.04, 8.724, 6.118], [8.504, 3.433, 12.793], [3.945, 1.038, 12.585], [8.46, 1.379, 8.299], [5.723, 3.194, 9.912], [3.753, 8.873, 12.26], [4.424, 7.41, 6.864], [8.088, 7.056, 11.425], [5.634, 8.903, 5.314], [7.454, 3.595, 14.053], [4.426, 10.124, 13.1], [9.16, 6.843, 7.657], [8.917, 5.226, 5.606], [3.269, 1.432, 9.939], [7.832, 7.188, 9.859], [3.354, 1.25, 6.795], [6.888, 8.104, 7.639], [7.207, 5.846, 12.014], [7.098, 3.296, 6.022], [4.581, 2.198, 6.283], [8.854, 0.055, 7.449], [3.612, 9.685, 14.497], [5.945, 10.076, 13.432], [1.863, 7.658, 7.741], [7.808, 4.831, 15.076], [5.988, 3.934, 13.348], [2.928, 8.951, 10.862], [8.114, 7.74, 5.371], [9.212, 1.568, 22.672], [6.552, 1.674, 16.559], [8.115, 5.165, 18.968], [6.403, 1.565, 22.722], [9.212, 5.07, 22.67], [8.088, 8.458, 18.915], [1.473, 3.316, 20.91], [3.968, 8.566, 22.673], [5.408, 8.654, 18.68], [0.081, 4.692, 18.269], [1.651, 8.508, 17.284], [0.007, 10.315, 22.299], [2.803, 3.335, 17.114], [4.189, 3.232, 18.554], [3.963, 1.573, 22.668], [5.409, 5.012, 18.678], [7.84, 1.567, 21.199], [8.062, 1.551, 19.231], [4.004, 6.816, 20.713], [9.783, 9.118, 13.613], [9.218, 8.568, 22.672], [2.459, 5.104, 15.36], [2.832, 8.641, 19.062], [3.96, 5.07, 22.674], [6.402, 5.066, 22.723], [3.998, 3.323, 20.713], [6.886, 5.041, 17.15], [5.257, 6.817, 22.299], [6.936, 8.544, 17.086], [2.591, 5.068, 21.197], [9.316, 3.121, 18.608], [9.473, 6.77, 18.542], [4.432, 6.844, 18.588], [6.723, 3.317, 20.909], [0.01, 6.817, 22.294], [10.365, 1.513, 18.109], [4.47, 1.516, 15.498], [3.019, 6.957, 17.108], [1.326, 8.552, 15.296], [9.249, 3.316, 20.715], [1.823, 5.149, 17.304], [7.922, 9.889, 13.348], [7.84, 5.067, 21.198], [4.185, 10.368, 18.697], [9.252, 10.315, 20.715], [1.153, 5.067, 22.72], [7.743, 8.641, 15.163], [9.216, 10.475, 18.585], [1.152, 1.566, 22.726], [6.409, 8.568, 22.724], [6.726, 10.316, 20.907], [5.252, 3.317, 22.297], [5.734, 6.826, 16.875], [5.454, 9.993, 16.488], [6.728, 6.818, 20.912], [5.26, 10.315, 22.297], [1.476, 10.317, 20.91], [4.002, 10.314, 20.716], [0.019, 8.85, 18.359], [9.252, 6.818, 20.712], [7.303, 2.12, 14.753], [2.595, 8.568, 21.199], [2.589, 1.567, 21.2], [7.84, 0.042, 17.107], [2.877, 5.145, 19.034], [1.479, 6.819, 20.905], [8.278, 6.777, 16.944], [0.003, 3.316, 22.299], [2.957, 10.215, 16.963], [7.844, 8.567, 21.2], [1.159, 8.565, 22.722], [3.018, 1.54, 19.17], [7.859, 3.153, 17.236], [3.682, 3.431, 15.229], [2.714, 3.103, 13.554], [5.37, 1.544, 18.284], [5.443, 3.638, 16.525], [4.644, 6.09, 12.85], [1.138, 9.435, 13.47], [9.48, 7.114, 14.88], [3.29, 6.924, 14.376], [0.432, 6.771, 17.014]]}, "structure_after_r2SCAN": {"cell_angstrom": [10.5, 10.5, 28.0], "elements": "Si O Si O O O O O O Si O O Si O O O Si O O O Si O O O Si O O O O O Si O Si Si Si Si Si Si O O O O O Si Si O O O Si O O Si O Si Si O O Si O Si O O O O Si O O O O O Si O O Hf O O O O O O O O Hf Hf O Hf O O Hf O O O O O O O O O Hf Hf Hf Hf Hf Hf Hf O Hf O O O O O Hf Hf Hf Hf O O O Hf O O O Hf O O O Hf O O O O O Hf Hf O O O O Hf O Hf O O O Sc O O O O Sc Nd Nd O", "tags": "0010100110000100011111110000010100001110001101101101011001100100011011102112212211121121212121122212121112211112112122112222112222121221121212211111111111", "positions_angstrom": [[4.132, 8.754, 5.976], [2.688, 8.373, 5.274], [4.702, 0.338, 15.564], [7.721, 10.191, 6.337], [7.914, 7.997, 12.549], [3.812, 10.216, 6.584], [1.936, 1.716, 6.094], [4.852, 1.714, 10.083], [3.46, 7.97, 9.782], [5.612, 3.394, 6.688], [0.353, 2.418, 8.184], [10.269, 0.332, 6.69], [8.254, 7.881, 8.511], [9.584, 2.823, 10.36], [8.756, 3.938, 7.946], [3.432, 5.638, 8.394], [9.342, 2.672, 8.777], [2.481, 2.463, 10.888], [9.79, 6.587, 11.568], [7.153, 2.653, 10.564], [5.75, 5.081, 12.115], [5.197, 4.282, 10.807], [8.632, 0.967, 12.103], [1.517, 6.328, 10.178], [0.407, 1.832, 6.646], [3.043, 1.366, 8.363], [9.001, 9.326, 8.494], [4.945, 4.82, 6.264], [0.233, 7.231, 5.595], [1.35, 6.758, 13.048], [9.237, 6.753, 6.034], [1.309, 8.607, 11.308], [8.638, 3.799, 6.319], [2.546, 6.866, 9.019], [3.883, 5.871, 6.839], [1.753, 7.31, 6.121], [0.869, 6.97, 11.534], [8.478, 2.443, 11.501], [2.746, 10.49, 10.342], [9.83, 2.774, 5.818], [2.514, 5.866, 5.944], [5.71, 3.415, 8.292], [1.306, 1.384, 13.05], [2.608, 2.176, 12.514], [7.04, 8.724, 6.118], [8.561, 3.521, 12.719], [3.839, 1.05, 12.587], [8.46, 1.379, 8.299], [5.748, 3.048, 9.899], [3.68, 9.005, 12.219], [4.424, 7.41, 6.864], [8.179, 6.867, 11.432], [5.634, 8.903, 5.314], [7.624, 3.801, 14.026], [4.67, 10.22, 12.81], [9.16, 6.843, 7.657], [8.917, 5.226, 5.606], [3.278, 1.455, 9.925], [7.872, 7.371, 9.944], [3.354, 1.25, 6.795], [6.888, 8.104, 7.639], [7.247, 5.607, 11.709], [7.098, 3.296, 6.022], [4.581, 2.198, 6.283], [8.854, 0.055, 7.449], [4.614, 9.714, 14.381], [6.166, 10.216, 12.344], [1.863, 7.658, 7.741], [8.044, 5.18, 14.842], [6.065, 4.07, 13.423], [2.834, 9.007, 10.816], [8.114, 7.74, 5.371], [9.796, 1.98, 22.416], [7.437, 2.071, 16.829], [8.676, 5.596, 18.757], [6.987, 1.977, 22.466], [9.796, 5.482, 22.414], [8.68, 8.869, 18.729], [2.057, 3.728, 20.655], [4.552, 8.978, 22.417], [5.945, 9.065, 18.489], [0.666, 5.208, 18.109], [2.202, 8.873, 16.91], [0.591, 10.727, 22.043], [3.357, 3.751, 16.91], [4.755, 3.638, 18.302], [4.547, 1.985, 22.412], [5.941, 5.446, 18.535], [8.424, 1.979, 20.943], [8.602, 1.975, 18.877], [4.588, 7.228, 20.457], [9.956, 9.307, 13.492], [9.802, 8.98, 22.417], [3.0, 5.4, 15.119], [3.372, 8.992, 18.79], [4.544, 5.482, 22.418], [6.986, 5.478, 22.468], [4.582, 3.735, 20.457], [7.377, 5.443, 17.038], [5.841, 7.229, 22.043], [7.43, 8.958, 16.994], [3.175, 5.48, 20.941], [10.034, 3.556, 18.404], [10.065, 7.164, 18.252], [4.915, 7.263, 18.351], [7.307, 3.729, 20.654], [0.594, 7.229, 22.039], [11.044, 1.918, 17.987], [4.646, 1.826, 15.103], [3.549, 7.343, 16.766], [1.934, 9.114, 14.924], [9.833, 3.728, 20.46], [2.392, 5.545, 17.02], [7.992, 9.899, 13.194], [8.424, 5.479, 20.943], [4.704, 10.784, 18.432], [9.836, 10.727, 20.459], [1.737, 5.479, 22.464], [7.85, 9.003, 14.994], [9.922, 10.84, 18.379], [1.736, 1.978, 22.47], [6.993, 8.98, 22.469], [7.31, 10.728, 20.651], [5.836, 3.729, 22.041], [6.28, 7.212, 16.753], [6.065, 10.609, 16.449], [7.312, 7.23, 20.656], [5.844, 10.727, 22.041], [2.06, 10.729, 20.655], [4.586, 10.726, 20.46], [0.612, 9.189, 18.077], [9.836, 7.23, 20.457], [7.579, 2.394, 14.852], [3.179, 8.98, 20.943], [3.173, 1.979, 20.944], [8.602, 0.321, 16.883], [3.424, 5.612, 18.774], [2.063, 7.231, 20.649], [8.801, 7.19, 16.715], [0.587, 3.728, 22.043], [3.556, 10.479, 16.681], [8.428, 8.979, 20.944], [1.743, 8.977, 22.466], [3.546, 1.926, 18.902], [8.68, 3.696, 16.971], [4.189, 3.722, 14.907], [3.076, 3.449, 13.327], [5.964, 1.933, 18.253], [6.059, 3.878, 16.562], [4.786, 6.208, 12.64], [1.209, 9.978, 13.276], [9.608, 7.273, 14.527], [3.442, 7.251, 14.076], [0.946, 7.152, 16.575]]}, "notes_on_the_results": {"known_limit": "Where our DFT code holds a lanthanide's 4f shell in the core, it uses pslibrary's PAW files with an added f projector. That projector was set by agreement with VASP, so a repeat in VASP isn't wholly independent. "}, "run_times": ["melt and quench of 2 cells with the learned potential PET-MAD, 64 runs (154 atoms): 2,997 to 4,966 s each on 4 vCPUs (AMD EPYC, Intel Xeon).", "r²SCAN relaxation in our DFT code, 128 runs (154 atoms): 98 to 805 s each on 16 vCPUs (AMD EPYC, Intel Xeon).", "HSE06 single point in our DFT code, 4 runs (154 atoms): 372 to 585 s each on 16 vCPUs (AMD EPYC)."]}